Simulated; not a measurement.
{"formula": "Ca2Pd5Zn2In", "space_group": "P4/mbm", "property": "optical response and colour of a metal", "method": {"name": "r²SCAN", "program": "dft", "known_error": "In our tests on 21 metals, its reflectance near 633 nm missed the measured one by 4 percentage points in the median, but by 19 to 28 in copper, TiN and AuAl₂, and in an earlier test by 38 in VN."}, "notes": ["The spectrum is that of independent particles, without local fields or spin–orbit coupling. The free electrons' damping isn't calculated, but taken as 0.1 eV. The transitions between bands are smeared by 0.1 eV, and their lifetimes, which would smooth peaks and dips, are left out.", "A reflectance is a flat surface's at normal incidence, and the colour is that of its mirror reflection in daylight. They and ε are means over polarisations. The film is free-standing and has that mean ε, and the sunlight is AM1.5G. The sphere is far smaller than the wavelength, and a value for a range is a mean over photon energy. The dip is the lowest clear local minimum from 390 to 750 nm, and its place is only rough.", "The lowest plasmon is taken as the first energy at which ε₁ rises through zero with an ε₂ under 2, or under 5 if that zero is sharp. The strongest peak of energy loss can lie far higher. Over 8 eV ε₁ often grazes zero, so the plasmon can be many eV wide, and another zero could have counted. Its energy hasn't been tested against measurement."], "values": {"unscreened_plasma_energy_of_free_electrons_eV": 4.15, "least_unscreened_plasma_energy_over_polarisations_eV": 3.41, "polarisation_of_plasmon_and_onset": "along c", "lowest_plasmon_eV": 9.46, "interband_onset_eV": null, "reflectance_percent": {"450 nm": 54, "550 nm": 50, "633 nm": 62, "650 nm": 63}, "permittivity_at_633_nm": {"ε1": -8.2, "ε2": 12}, "dip_in_reflectance": {"wavelength_nm": 530, "reflectance_percent": 49}, "interband_ε2": {"0.5 eV": 47, "0.75 eV": 34, "1 eV": 47, "1.25 eV": 34, "1.5 eV": 21, "2 eV": 11, "3 eV": 7.7, "5 eV": 5.3}, "plasmonic_quality_−ε1/ε2_at_633_nm": 0.67, "colour_CIELAB": {"L*": 78, "a*": 8, "b*": -1, "C*": 8}, "sunlight_absorbed_by_an_opaque_piece_percent": 37, "daylight_through_a_10_nm_film_percent": 37, "width_of_hyperbolic_range_eV": 0.0, "absorption_of_a_small_sphere_in_water_um2_per_um3": {"400 to 700 nm": 23, "700 to 1350 nm": 4.7}, "mean_interband_ε2_from_800_to_2500_nm": 36}, "structure": {"cell": {"a": 9.779, "c": 3.712}, "sites": [["Ca", "4g", 0.1751, 0.6751, 0], ["Pd", "2c", 0, 0.5, 0.5], ["Pd", "8j", 0.0675, 0.2069, 0.5], ["Zn", "4g", 0.3775, 0.8775, 0], ["In", "2a", 0, 0, 0]], "relaxed_in": "r²SCAN", "starting_structure": "a calculated one from the Alexandria database"}, "ground_state": {"method": "r²SCAN", "program": "dft", "energy_above_hull_meV_per_atom": 3, "magnetic_order": "none"}, "notes_on_the_results": {"notes": ["The free electrons' plasma energy is 4.15 eV (3.4 across c and 5.3 along c). The plasmon is given for light polarised along c, where the crystal conducts best. That polarisation's ε₁ first rises through zero at 8.52 eV, but with an ε₂ of 2.0 that is too damped to count as a plasmon. With such a loss a zero counts only if its width is under a fifth of its energy, and this one's width is 2.74 eV. The lowest zero that is sharp, or has little loss, is the plasmon at 9.46 eV.", "Up to 8 eV, the mean ε₂ of the transitions between bands has a local peak of 47 at 1.0 eV. For light polarised along c, the ε₂ of the transitions between bands is already over 1 at 0.3 eV, the lowest energy that is looked at, so no onset is given. A clear window, in which it stays under 1 just above the plasmon, is looked for only where the plasmon lies under 5 eV.", "At 633 nm, by axis, ε is −5.6 + 12i across c and −13 + 13i along c. Depending on the polarisation, it reflects 57% across c and 71% along c, a contrast of 15 points by the unrounded values.", "The absorption of a small sphere of it in water has no strong, clear peak between 0.5 and 5 eV, but rises to 79 μm² per μm³ by 5 eV. The sphere's plasmon needs ε₁ near −3.5 and a small ε₂.", "From 2.27 eV to 2.50 eV, ε₁ is negative for one polarisation and positive for another, and that is the widest of several such stretches. But to count as hyperbolic it has to be larger in size than ε₂ in both, and no such range is 0.05 eV wide. Within that stretch it comes nearest at 2.40 eV, where ε is 1.4 + 12i across c and −8.0 + 11i along c."]}, "run_times": {"this_property": ["r²SCAN single point with independent-particle optics (20 atoms, 192 k-points, 96-point k-mesh for the optics, 324 bands, k·p interpolation between the k-points): 7.2 min on 4 vCPUs (Intel Xeon)."]}}